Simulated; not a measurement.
{"formula": "Cd3Ga2Te6", "space_group": "C2", "property": "Bader charges", "method": {"name": "r²SCAN+rVV10, with Bader's analysis of the density", "program": "our DFT code", "known_error": "In our tests on over 100 crystals, our DFT code's and VASP's mean charges of an element differed by 0.01 e in the median, and by about 0.3 e at most, in perchlorates, where our DFT code's match a calculation with all the electrons."}, "notes": ["Sites are numbered by element in the order of the structure's list, and are given only where an element's atoms differ by 0.05 e or more.", "A Bader charge is not an oxidation state: in a salt it's usually smaller, and in an alloy it also counts how the atoms share the space.", "Our own script averages the atoms' charges, and gives any maximum of the density on a bond between two like atoms of a non-metal or metalloid to those atoms.", "The values leave out spin–orbit coupling.", "The remaining notes are on the crystal's structure and ground state.", "Without spin–orbit coupling, a narrow gap in r²SCAN+rVV10 of a compound of Sb, Te, Hg or Tl can be too wide as well as too narrow.", "With spin–orbit coupling a gap in r²SCAN+rVV10 is usually too narrow, so it needn't be nearer the real one than the gap without."], "values": {"mean_charges_e": {"Cd": 0.57, "Ga": 0.71, "Te": -0.52}, "charges_of_unlike_sites_e": {"Te1": -0.5, "Te2": -0.48, "Te3": -0.59}, "mean_basin_volumes_Å3": {"Cd": 24.4, "Ga": 18.2, "Te": 41.9}}, "structure": {"cell": {"a": 14.082, "b": 6.208, "c": 8.802, "beta": 110.24}, "sites": [["Cd", "2a", 0, 0, 0], ["Cd", "4c", 0.158, 0.4632, 0.8122], ["Ga", "4c", 0.1691, 0.4585, 0.3437], ["Te", "4c", 0.014, 0.2037, 0.2889], ["Te", "4c", 0.1576, 0.7447, 0.5612], ["Te", "4c", 0.1677, 0.6994, 0.0926]], "relaxed_in": "r²SCAN+rVV10", "starting_structure": "a calculated one from the Alexandria database"}, "ground_state": {"method": "r²SCAN+rVV10", "program": "our DFT code", "energy_above_hull_meV_per_atom": 18, "magnetic_order": "none"}, "run_times": {"this_property": ["Our DFT code, r²SCAN+rVV10 single point with Bader charges (11 atoms, 120 k-points): 30 s on 16 vCPUs (Intel Xeon)."]}}